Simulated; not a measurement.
{"formula": "La4MgRu2", "space_group": "P1", "property": "Bader charges", "method": {"name": "r²SCAN, with Bader's analysis of the density", "program": "our DFT code", "known_error": "In our tests on over 100 crystals, our DFT code's and VASP's mean charges of an element differed by 0.01 e in the median, and by about 0.3 e at most, in perchlorates, where our DFT code's match a calculation with all the electrons."}, "notes": ["Sites are numbered by element in the order of the structure's list, and are given only where an element's atoms differ by 0.05 e or more.", "A Bader charge is not an oxidation state: in a salt it's usually smaller, and in an alloy it also counts how the atoms share the space.", "Our own script averages the atoms' charges, and gives any maximum of the density on a bond between two like atoms of a non-metal or metalloid to those atoms.", "Electrons between the atoms, as in an electride, count as an atom's unless the density has a maximum there."], "caution": "The crystal's structure or ground state is in some doubt; see the notes after the results.", "values": {"mean_charges_e": {"La": 0.84, "Mg": 0.22, "Ru": -1.79}, "charges_of_unlike_sites_e": {"La1": 0.97, "La2": 0.5, "La3": 0.99, "La4": 0.86, "La5": 0.84, "La6": 1.04, "La7": 0.68, "La8": 0.86, "Mg1": 0.49, "Mg2": -0.05, "Ru1": -1.91, "Ru2": -2.04, "Ru3": -1.7, "Ru4": -1.53}, "mean_basin_volumes_Å3": {"La": 30.3, "Mg": 26.7, "Ru": 30.4}}, "structure": {"cell": {"a": 6.916, "b": 7.747, "c": 8.298, "alpha": 99.98, "beta": 96.77, "gamma": 104.66}, "sites": [["La", "1a", 0, 0, 0], ["La", "1a", 0.0004, 0.5292, 0.9569], ["La", "1a", 0.1793, 0.4544, 0.4128], ["La", "1a", 0.2158, 0.998, 0.4429], ["La", "1a", 0.5477, 0.7469, 0.1708], ["La", "1a", 0.6327, 0.2872, 0.1891], ["La", "1a", 0.7533, 0.1621, 0.6071], ["La", "1a", 0.7966, 0.6868, 0.573], ["Mg", "1a", 0.3675, 0.3389, 0.8081], ["Mg", "1a", 0.4157, 0.8224, 0.7829], ["Ru", "1a", 0.5094, 0.366, 0.5225], ["Ru", "1a", 0.6911, 0.6397, 0.8808], ["Ru", "1a", 0.8889, 0.0655, 0.3134], ["Ru", "1a", 0.9236, 0.6747, 0.2339]], "relaxed_in": "r²SCAN", "starting_structure": "a calculated one from the Alexandria database"}, "ground_state": {"method": "r²SCAN", "program": "our DFT code", "energy_above_hull_meV_per_atom": 99, "magnetic_order": "none"}, "notes_on_the_results": {"notes": ["The remaining notes are on the crystal's structure and ground state.", "Started from a learned potential's guess instead, DFT relaxes the crystal into another form, with space group P1 and 29.45 Å³ per atom, which is 21 meV per atom lower, and which the energy above the hull doesn't count."]}, "run_times": {"this_property": ["Our DFT code, r²SCAN single point with Bader charges (14 atoms, 245 k-points): 1.8 min on 16 vCPUs (Intel Xeon)."]}}